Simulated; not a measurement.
{"formula": "EuYSi4N7", "space_group": "P6_3mc", "property": "Bader charges", "method": {"name": "r²SCAN, with Bader's analysis of the density", "program": "our DFT code", "known_error": "In our tests on over 100 crystals, our DFT code's and VASP's mean charges of an element differed by 0.01 e in the median, and by about 0.3 e at most, in perchlorates, where our DFT code's match a calculation with all the electrons."}, "notes": ["Sites are numbered by element in the order of the structure's list, and are given only where an element's atoms differ by 0.05 e or more.", "A Bader charge is not an oxidation state: in a salt it's usually smaller, and in an alloy it also counts how the atoms share the space.", "Our own script averages the atoms' charges, and gives any maximum of the density on a bond between two like atoms of a non-metal or metalloid to those atoms.", "The remaining notes are on the crystal's structure and ground state.", "r²SCAN can make the volume of a compound of divalent Eu 5% too small.", "r²SCAN puts europium's filled 4f states too high, so the real gap may be much wider than r²SCAN's.", "r²SCAN can choose the wrong magnetic order, or give one to a crystal that really has none."], "caution": "The crystal's structure or ground state is in some doubt; see the notes after the results.", "values": {"mean_charges_e": {"Eu": 1.53, "Y": 2.16, "Si": 3.15, "N": -2.32}, "charges_of_unlike_sites_e": {"N1": -2.38, "N2": -2.32, "N3": -2.31}, "mean_basin_volumes_Å3": {"Eu": 18.9, "Y": 11.9, "Si": 3.4, "N": 15.6}}, "structure": {"cell": {"a": 6.009, "c": 9.809}, "sites": [["Eu", "2b", "1/3", "2/3", 0], ["Y", "2b", "1/3", "2/3", 0.3672], ["Si", "2a", 0, 0, 0.4431], ["Si", "6c", 0.1736, 0.8264, 0.6764], ["N", "2a", 0, 0, 0.2526], ["N", "6c", 0.1527, 0.8473, 0.5037], ["N", "6c", 0.4886, 0.5114, 0.7276]], "relaxed_in": "r²SCAN", "starting_structure": "a calculated one from the Materials Project"}, "ground_state": {"method": "r²SCAN", "program": "our DFT code", "energy_above_hull_meV_per_atom": 6, "magnetic_order": "ferromagnetic", "kind_of_order_is_decided_in_this_method": false}, "notes_on_the_results": {"notes": ["The remaining notes are on the crystal's structure and ground state.", "The magnetic order is undecided, since the lowest states are too close to rank with confidence.", "The gap depends on the order: in r²SCAN and on the same k-points, another state, with opposed spins and no net moment, has a gap that is 0.07 eV wider."]}, "run_times": {"this_property": ["Our DFT code, r²SCAN single point with Bader charges (26 atoms, 144 k-points, spin-polarised): 57 s on 16 vCPUs (AMD EPYC)."]}}